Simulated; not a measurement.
{"formula": "Rb2UF8", "space_group": "Imm2", "property": "lattice thermal conductivity", "of": {"temperature_K": 300}, "method": {"name": "harmonic phonons by finite displacements in r²SCAN", "program": "Our DFT code for the forces and phonopy 4.13 for the interpolation, with our own scripts for the force constants and sums", "known_error": "In our tests of r²SCAN, 11 of 136 crystals with a measured structure had an imaginary mode, and in 7 crystals whose lowest mode was at 20i to 73i cm⁻¹, VASP's lay within 9 cm⁻¹ of it."}, "notes": ["Wavevectors q are in the reciprocal axes of the conventional cell. After ≡ comes the shortest equivalent one.", "The vibrations are calculated without spin–orbit coupling, which can shift them with such heavy atoms.", "The remaining notes are on the crystal's structure and ground state.", "In our tests against measurement, r²SCAN bound uranium's fluorides and chlorides too strongly, by 0.06 to 0.24 eV per atom, and most at its highest valences.", "Where empty 5f levels set the gap, that in r²SCAN can be far narrower than a hybrid functional's, and we haven't tested it against measurement.", "With spin–orbit coupling a gap in r²SCAN is usually too narrow, so it needn't be nearer the real one than the gap without."], "caution": "Some of these results are doubtful; see the notes after them.", "values": {"conductivity_W_per_m_K": null}, "structure": {"cell": {"a": 6.112, "b": 12.45, "c": 5.189}, "sites": [["Rb", "4d", 0, 0.3183, 0], ["U", "2a", 0, 0, 0.1304], ["F", "4c", 0.2733, 0, 0.3737], ["F", "4d", 0, 0.1489, 0.3479], ["F", "8e", 0.2088, 0.1031, 0.9168]], "relaxed_in": "r²SCAN", "starting_structure": "a calculated one from the Alexandria database"}, "ground_state": {"method": "r²SCAN", "program": "our DFT code", "energy_above_hull_meV_per_atom": 0, "magnetic_order": "none"}, "notes_on_the_results": {"notes": ["No conductivity was calculated, since the Boltzmann equation needs every phonon to be real.", "There are imaginary modes at 2 of the 5 wavevectors that were calculated. The lowest calculated mode is 37i cm⁻¹ at the zone-boundary point q = (0, 0, 1) ≡ (0, 1, 0). It has 99% of its kinetic energy on F. F moves furthest. So the crystal would distort at 0 K, unless zero-point motion prevents it. Heat can make such a structure stable, which harmonic phonons can't show."]}, "run_times": {"this_property": ["Our DFT code, r²SCAN single point, 21 runs (11 atoms, 128 k-points): 25 to 36 s each on 4 vCPUs (Intel Xeon), summing to 11 min.", "Our DFT code, r²SCAN single point, 64 runs (22 atoms, 64 k-points): 11 to 38 s each on 16 vCPUs, summing to 22 min.", "Our DFT code, r²SCAN DFPT permittivity and Born charges with their ground state (11 atoms, 48 k-points): 45 s on 16 vCPUs (AMD EPYC).", "phonopy, phonon spectrum and thermal properties from given force constants (11 atoms): 13 s on 4 vCPUs (Intel Xeon).", "phonopy, phonon density of states from given force constants (11 atoms): 7 s on 4 vCPUs (Intel Xeon).", "Together these used 6.9 vCPU-hours."]}}